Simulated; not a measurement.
{"formula": "V3Zn2N", "space_group": "P4_132", "property": "Seebeck coefficient against doping and temperature", "of": {"carriers": "holes"}, "method": {"name": "Boltzmann equation at a constant relaxation time, on HSE06's bands with spin–orbit coupling, as our own script fitted them to its levels and r²SCAN's", "program": "The DFT code and BoltzTraP2 26.3.1", "known_error": "In our tests on five undoped semimetals at 300 K, it had the wrong sign in two, and missed the measured coefficients by 8 to 79 μV/K, while it gave another, Fe₂VAl, a false gap of about 1 eV. In later tests with the DFT code on ScAs and WSi₂, whose bands overlap by over 1 eV, it had the right signs, and missed their small coefficients by up to 7 μV/K. Our only test on a doped crystal whose bands overlap by over 0.1 eV in r²SCAN was Cu₃SbSe₄, which is really a semiconductor, and there it missed measured coefficients by up to 370 μV/K."}, "notes": ["BoltzTraP2 interpolated the bands from 374 k-points that symmetry leaves distinct, and misses further points near the edges by about 1 meV.", "Each mass is that of one parabolic band with as many holes and the same conductivity or Seebeck coefficient. Those are of the holes alone, and count the undoped crystal's own among them.", "While one sign of carrier conducts, the coefficient depends on how the relaxation time changes with energy, and not on its length. The second set of values has scattering in proportion to the density of states, which in doped crystals missed measurements by more, nearly always falling short, and sometimes had the wrong sign. Among undoped semimetals it had the measured sign in CoSi, NbP, NbAs, TaAs and ScAs, but on r²SCAN's bands not in Fe₂VAl.", "Doping only moves the Fermi level in the static crystal's bands, which is crude at 10²¹ per cm³. Phonon drag and polarons are left out, and whether the crystal can be so doped or so heated isn't calculated."], "caution": "Some of these results are doubtful; see the notes after them.", "structure": {"cell": {"a": 6.521}, "sites": [["V", "12d", 0.125, 0.2122, 0.4622], ["Zn", "8c", 0.0731, 0.0731, 0.0731], ["N", "4a", 0.375, 0.375, 0.375]], "relaxed_in": "r²SCAN", "starting_structure": "a calculated one from the Materials Project"}, "values": {"net_doping_per_cm3": [1e+18, 1e+19, 1e+20, 1e+21], "seebeck_coefficient_microvolt_per_K": {"300 K": [-39, -39, -33, 33], "600 K": [-23, -22, -18, 28], "900 K": [-6, -6, -3, 28]}, "seebeck_coefficient_with_scattering_by_density_of_states_microvolt_per_K": {"300 K": [21, 22, 28, 27], "600 K": [26, 26, 28, 26], "900 K": [22, 22, 23, 22]}, "conductivity_over_relaxation_time_1e18_per_ohm_m_s": {"300 K": [42, 42, 40, 47], "600 K": [51, 51, 51, 53], "900 K": [60, 60, 60, 62]}, "undoped_seebeck_coefficient_microvolt_per_K": {"300 K": -39, "600 K": -23, "900 K": -6}, "undoped_seebeck_coefficient_with_scattering_by_density_of_states_microvolt_per_K": {"300 K": 21, "600 K": 26, "900 K": 22}, "undoped_conductivity_over_relaxation_time_1e18_per_ohm_m_s": {"300 K": 42, "600 K": 51, "900 K": 60}, "undoped_carriers_of_each_sign_per_cm3": {"300 K": 3.9e+20, "600 K": 6e+20, "900 K": 8.7e+20}, "fermi_level_below_the_valence_band_top_eV": {"300 K": [0.13, 0.13, 0.14, 0.22], "600 K": [0.14, 0.14, 0.15, 0.22], "900 K": [0.15, 0.15, 0.16, 0.22]}, "conductivity_mass_in_electron_masses": {"300 K": [0.79, 0.79, 0.77, 0.65], "600 K": [0.74, 0.74, 0.74, 0.76], "900 K": [0.83, 0.83, 0.83, 0.88]}, "seebeck_mass_in_electron_masses": {"300 K": [2.6, 2.6, 2.6, 1.8], "600 K": [2.0, 2.0, 2.0, 1.8], "900 K": [1.9, 1.9, 1.9, 1.9]}, "highest_power_factor_over_relaxation_time_1e10_W_per_m_K2_s": {"300 K": 5.0, "600 K": 4.1, "900 K": 4.9}, "doping_at_that_power_factor_per_cm3": {"300 K": 1e+21, "600 K": 1e+21, "900 K": 1e+21}, "seebeck_coefficient_at_that_power_factor_microvolt_per_K": {"300 K": 33, "600 K": 28, "900 K": 28}, "overlap_of_these_bands_eV": 0.19}, "ground_state": {"method": "r²SCAN", "program": "dft", "energy_above_hull_meV_per_atom": 0, "magnetic_order": "none"}, "notes_on_the_results": {"notes": ["The bands are r²SCAN's, corrected by a fit to HSE06's own levels at 46 k-points. Near the edges the fit misses a point that is left out of it by about 14 meV, on average.", "The bands have an overlap of 0.19 eV, against an overlap of 0.16 eV in r²SCAN with spin–orbit coupling. A narrow gap or an overlap can change much with the method, and these results with it.", "Within 0.3 eV of their top, the valence bands have maxima at a point near k = (0.12, 0, 0) (6 valleys, in one spin–orbit branch) and at a point near k = (0.12, 0, 0) (6 valleys, in one spin–orbit branch, 0.04 eV lower). Here k is in the reciprocal axes of the conventional cell. Near the valence band's top the fit misses one of HSE06's own levels by 26 meV, so a valley there may be only the fit's, and the holes' masses and coefficients may be well off. Near the conduction band's bottom the fit misses one of HSE06's own levels by 31 meV. Valleys with a barrier of under 15 meV between them count as one. Where the coupling parts the spins, a valley that is named for a point may lie beside it.", "If the real crystal has a gap, even HSE06 may leave it too narrow or closed, since the structure was relaxed without one, which can move the bonds that set it.", "The undoped crystal's own electrons and holes change the coefficient by 10 μV/K or more up to 10²¹ per cm³ at 300 K, up to 10²¹ at 600 K and up to 10²¹ at 900 K, and the second set's often at heavier doping and lower temperature too. Those values, of which some even have their sign reversed, hang on the overlap, and on giving electrons and holes the same relaxation time.", "The undoped values hang on the overlap, and the coefficient above all on the assumption that electrons and holes have the same relaxation time. At 300, 600 and 900 K the two sets disagree even in its sign, so the bands alone don't settle it.", "The highest power factor is sought among the dopings of 10¹⁷ to 10²¹ per cm³ that give the coefficient the carriers' own sign, and leave the Fermi level within 0.5 eV of the overlap. At 300, 600 and 900 K it is still rising at one of those limits. At 300, 600 and 900 K its coefficient is under 100 μV/K in size, so the carriers' own conduction of heat would leave a poor thermoelectric."]}, "run_times": {"this_property": ["r²SCAN+SOC single point with band energies, 13 runs (24 atoms, 256 k-points): from 36 s (bands at 1 k-point) to 94 s (bands at 50 k-points) on 16 vCPUs (AMD EPYC), summing to 15 min.", "Gaussian-process model of a hybrid's correction to the bands, 4 runs: 3 to 5 s each on 4 vCPUs (AMD EPYC), summing to 17 s.", "HSE06+SOC single point with band energies, 7 runs (24 atoms, 3×3×3 k-mesh, bands at 6 k-points, light settings): 7.5 to 8.5 min each on 16 vCPUs (AMD EPYC), summing to 55 min.", "BoltzTraP2, band interpolation and Boltzmann transport (24 atoms, 42 bands, 374 irreducible k-points): 13 s on 4 vCPUs (AMD EPYC).", "BoltzTraP2, band interpolation and search for valleys (24 atoms, 42 bands, 374 irreducible k-points): 8 s on 4 vCPUs (AMD EPYC).", "Together these used 19 vCPU-hours."]}}